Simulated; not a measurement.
{"formula": "La4Ag2AuIn", "space_group": "R-3m", "property": "relaxed structure and formation energy", "method": {"name": "r²SCAN", "program": "dft", "known_error": "On alloys and other crystals with few anions or none in our tests, it missed measured formation enthalpies by 0.05 eV per atom and volumes by 1.5% on average. Its competing phases and elements may have used any of our builds. Put on one zero, their energies agreed within 0.13 meV per atom in nine of ten, but about one magnetic run in fifty ended in another state."}, "notes": ["A learned potential took the relaxation's first steps, and DFT finished it. No distortion of lower symmetry was looked for, except any that an order of spins or orbitals brings, so the crystal may be unstable against one.", "The values with spin–orbit coupling rest on a further run, with no atom moved. All the others leave it out.", "The hull is built from a list of measured and predicted phases of these elements, in the same method. Most of those were relaxed by a learned potential and then loosely by DFT, which in a few left the potential's cell as it was.", "In our tests the cohesive energies of 22 transition metals missed by 0.4 eV per atom on average, and a compound carries its elements' errors in proportion.", "The states at the Fermi level are averaged over about 0.1 eV.", "A label such as La1 counts that element's sites, in the structure's order.", "The formation energy is relative to double hcp La, fcc Ag, fcc Au and tetragonal In.", "Our list of phases has no other structure of this formula, so none was compared."], "structure": {"cell": {"a": 5.435, "c": 26.534}, "sites": [["La", "6c", 0, 0, 0.1182], ["La", "6c", 0, 0, 0.3696], ["Ag", "6c", 0, 0, 0.2411], ["Au", "3a", 0, 0, 0], ["In", "3b", 0, 0, 0.5]], "relaxed_in": "r²SCAN", "before_relaxation": {"source": "a calculated one from the Alexandria database", "space_group": "R-3m", "cell": {"a": 5.444, "c": 26.589}, "sites": [["La", "6c", 0, 0, 0.1187], ["La", "6c", 0, 0, 0.37], ["Ag", "6c", 0, 0, 0.2417], ["Au", "3a", 0, 0, 0], ["In", "3b", 0, 0, 0.5]]}}, "values": {"formation_energy_eV_per_atom": -0.514, "energy_above_hull_meV_per_atom": 13, "cohesive_energy_eV_per_atom": 3.93, "band_gap_eV": 0.0, "states_at_fermi_level_per_eV_per_atom": 0.81, "unenhanced_sommerfeld_coefficient_mJ_per_K2_per_mol_of_atoms": 1.9, "density_g_per_cm3": 7.95, "volume_Å3_per_atom": 28.28, "magnetic_order": "none", "formation_energy_with_spin_orbit_eV_per_atom": -0.524, "band_gap_with_spin_orbit_eV": 0.0, "states_at_fermi_level_with_spin_orbit_per_eV_per_atom": 0.78, "dimensions_of_bonding": 3, "is_polar": false, "nearest_neighbours_Å": {"La–Au": 3.14, "La–Ag": 3.21, "La–In": 3.39}, "neighbours": {"La1": "1 Au at 3.14 Å, 4 Ag (3 at 3.21 and 1 at 3.26 Å), 3 In at 3.39 Å and 3 La at 3.82 Å", "La2": "3 Au at 3.28 Å, 4 Ag (1 at 3.41 and 3 at 3.47 Å), 1 In at 3.46 Å and 6 La (3 at 3.68 and 3 at 3.82 Å)", "Ag": "8 La at 3.21 to 3.47 Å and 3 In at 3.71 Å", "Au": "8 La (2 at 3.14 and 6 at 3.28 Å) [cube]", "In": "8 La (6 at 3.39 and 2 at 3.46 Å) and 6 Ag at 3.71 Å"}, "shortest_distances_of_other_pairs_Å": {"Ag–Au": 3.98}, "lowest_mixture_of_other_formulas": [{"formula": "La5In3", "space_group": "I4/mcm", "share_of_atoms": 0.333, "formation_energy_eV_per_atom": -0.547, "structure_is_by_analogy": true}, {"formula": "La2AgAu", "space_group": "P2_1/m", "share_of_atoms": 0.333, "formation_energy_eV_per_atom": -0.585, "structure_is_from": "OQMD"}, {"formula": "LaAg2", "space_group": "Imma", "share_of_atoms": 0.25, "formation_energy_eV_per_atom": -0.3, "structure_is_from": "the Materials Project"}, {"formula": "LaAu", "space_group": "Cmcm", "share_of_atoms": 0.083, "formation_energy_eV_per_atom": -0.9, "structure_is_from": "the Materials Project"}], "energy_above_that_mixture_meV_per_atom": 13}, "notes_on_the_results": {"notes": ["No lower state came from starting with parallel or opposed spins."]}, "run_times": {"relaxation_and_ground_state": ["The learned potential PET-MAD, first guess at the structure, which DFT may not use (8 atoms): 13 s on 4 vCPUs (AMD EPYC).", "r²SCAN single point, 11 runs (8 atoms): from 8 s (200 k-points, light settings) to 29 s (196 k-points, spin-polarised, light settings) on 4 vCPUs (AMD EPYC), summing to 3.3 min.", "r²SCAN single point, 6 runs (16 atoms, spin-polarised, light settings): from 10 s (98 k-points) to 22 s (100 k-points) on 16 vCPUs (AMD EPYC), summing to 95 s.", "r²SCAN relaxation (8 atoms, 196 k-points, 4 steps): 18 s on 16 vCPUs (Intel Xeon).", "r²SCAN single point with band energies (8 atoms, 196 k-points, bands at 98 k-points): 22 s on 4 vCPUs (AMD EPYC).", "r²SCAN single point with density of states (8 atoms, 108 k-points, 864-point k-mesh for the density of states): 18 s on 4 vCPUs (AMD EPYC).", "r²SCAN+SOC single point with density of states (8 atoms, 108 k-points, 864-point k-mesh for the density of states): 23 s on 16 vCPUs (AMD EPYC).", "Together these used 53 vCPU-minutes."]}}